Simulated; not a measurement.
{"formula": "Sr2UVS6", "space_group": "P-1", "property": "magnetic ordering temperature, exchange couplings and magnons", "method": {"name": "r²SCAN fit to collinear orders' energies, with a classical Monte Carlo", "program": "The DFT code and UppASD 6.0.2", "known_error": "On insulators in our tests, it came within a quarter of the measured ordering temperature for 8 of 17, and was mostly too high."}, "notes": ["The couplings are from the energies of collinear orders, with the relaxed crystal held. 24 runs were made, in cells of up to 40 atoms. The k-meshes have 24 to 36 points.", "The Curie–Weiss temperature is much rougher than an ordering temperature, and can have the wrong sign where couplings compete.", "The remaining notes are on the crystal's structure and ground state.", "A partly filled 5f shell has several states in r²SCAN, and a calculation can end in one that is up to 0.1 eV per atom above the lowest, with another gap and another ranking of the magnetic orders. An order of the 5f electrons can distort a crystal far more here than it really does: in our tests it strained a cubic one by 3.5%.", "The ground state's moments on uranium are the spins alone, without the orbital moments that spin–orbit coupling brings. The real moments on uranium, and their order, may be quite different, or they may vanish.", "r²SCAN puts the filled 5f levels of uranium too high and the empty ones too low, so the real gap may be much wider than r²SCAN's.", "r²SCAN can choose the wrong magnetic order, or give one to a crystal that really has none."], "caution": "Some of these results are doubtful; see the notes after them.", "values": {"curie_temperature_K": null}, "structure": {"cell": {"a": 6.865, "b": 6.893, "c": 6.897, "alpha": 90.74, "beta": 119.57, "gamma": 118.66}, "sites": [["Sr", "2i", 0.4949, 0.7286, 0.257], ["U", "1a", 0, 0, 0], ["V", "1g", 0, 0.5, 0.5], ["S", "2i", 0.0119, 0.321, 0.8055], ["S", "2i", 0.0749, 0.8327, 0.7217], ["S", "2i", 0.4843, 0.7059, 0.6932]], "relaxed_in": "r²SCAN", "starting_structure": "a calculated one from the Alexandria database"}, "ground_state": {"method": "r²SCAN", "program": "dft", "energy_above_hull_meV_per_atom": 43, "magnetic_order": "ferromagnetic"}, "notes_on_the_results": {"notes": ["Because of the f moments of U, none of the figures below is given as a value.", "They are fitted to E = −Σ J e·e over pairs of unit vectors, so a positive J favours parallel spins. There are 16 couplings, out to 8.4 Å, which take in those of longer bonds. Of the couplings, 6 are too small to tell from none, and taken as none. The fit misses the energies by 0.41 meV per spin, where those energies span 28 meV per spin. So large a misfit could hide weak couplings that matter, so the results are rough. The spins are U 1.3 and V 1.7 μB, as their shares of the net moment when all are parallel. Spin–orbit coupling is left out, and the functional describes the f moments of U badly, so what follows may be far from the truth.", "The chief couplings in meV, each with the first atom's number of such neighbours: U–V +6.28 (2 at 4.84 Å), +3.06 (2 at 4.91 Å), +3.77 (2 at 4.95 Å), +0.42 (2 at 8.40 Å); V–V +0.69 (2 at 6.86 Å), +1.63 (2 at 6.90 Å), +1.10 (2 at 6.90 Å), −1.68 (2 at 6.93 Å); U–U −0.98 (2 at 6.93 Å), −0.63 (2 at 7.02 Å).", "All of one atom's couplings add up to: U +23.8, V +30.5 meV.", "In the model this order is stable against every small turn, so no spiral, canting or other order lies lower.", "In a classical Monte Carlo (UppASD) it orders at 74 K, against 106 K in mean field. The Curie–Weiss temperature is +105 K for these classical spins.", "Magnons, by UppASD's linear spin-wave theory without anisotropy: their band is 73 meV wide, and the stiffness D of ħω = Dq² is 133 meV Å², the geometric mean of three principal values that run from 75 to 260. That is an exchange stiffness A of 0.68 pJ/m.", "The fit has strong couplings of opposite signs at about 6.9 Å. They may stand in for a longer bond that it lacks, in which case its ordering temperature and magnons may be far off.", "With the same couplings, quantum spins that all had one S would have mean-field and Curie–Weiss temperatures (S + 1)/S times as large as these classical ones. But the model's moments differ in size, and if the real spins do too, no such factor holds.", "The remaining notes are on the crystal's structure and ground state.", "The crystal's relaxation began in space group R-3 with 10 atoms in the primitive cell, and didn't keep that symmetry."]}, "run_times": {"this_property": ["r²SCAN single point, 24 runs (spin-polarised): from 26 s (20 atoms, 36 k-points) to 74 s (40 atoms, 24 k-points) on 16 vCPUs (Intel Xeon), summing to 20 min.", "UppASD, classical Heisenberg Monte Carlo temperature scan with the model's ground state and spin waves (4 spins and 28 couplings per cell, supercells of some thousands of spins): 17 s on 16 vCPUs (AMD EPYC).", "Together these used 5.5 vCPU-hours."]}}